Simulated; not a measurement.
{"formula": "RuAuSb6", "space_group": "C2/m", "property": "relaxed structure and formation energy", "method": {"name": "r²SCAN+rVV10", "program": "dft"}, "notes": ["A learned potential took the relaxation's first steps, and DFT finished it. No distortion of lower symmetry was looked for, except any that an order of spins or orbitals brings, so the crystal may be unstable against one.", "The values with spin–orbit coupling rest on a further run, with no atom moved. All the others leave it out.", "The hull is built from a list of measured and predicted phases of these elements, in the same method. Most of those were relaxed by a learned potential and then loosely by DFT, which in a few left the potential's cell as it was.", "In our tests the cohesive energies of 22 transition metals missed by 0.4 eV per atom on average, and a compound carries its elements' errors in proportion.", "The states at the Fermi level are averaged over about 0.1 eV.", "A label such as Sb1 counts that element's sites, in the structure's order.", "The formation energy is relative to hcp Ru, fcc Au and rhombohedral Sb.", "Our list of phases has no other structure of this formula, so none was compared."], "values": {"formation_energy_eV_per_atom": -0.113, "energy_above_hull_meV_per_atom": 19, "cohesive_energy_eV_per_atom": 3.52, "band_gap_eV": 0.0, "states_at_fermi_level_per_eV_per_atom": 0.44, "unenhanced_sommerfeld_coefficient_mJ_per_K2_per_mol_of_atoms": 1.04, "density_g_per_cm3": 8.08, "volume_Å3_per_atom": 26.43, "magnetic_order": "none", "formation_energy_with_spin_orbit_eV_per_atom": -0.116, "band_gap_with_spin_orbit_eV": 0.0, "states_at_fermi_level_with_spin_orbit_per_eV_per_atom": 0.45, "dimensions_of_bonding": 3, "is_polar": false, "nearest_neighbours_Å": {"Ru–Sb": 2.61, "Au–Sb": 2.73}, "neighbours": {"Ru": "6 Sb (4 at 2.61 and 2 at 2.64 Å) [octahedron, angles 84 to 96°]", "Au": "6 Sb (2 at 2.73, 2 at 2.76 and 2 at 2.79 Å) [octahedron, angles 81 to 99°]", "Sb1": "2 Au at 2.73 Å and 2 Sb at 2.88 and 2.98 Å", "Sb2": "2 Ru at 2.64 Å and 2 Sb at 2.88 and 2.98 Å", "Sb3": "1 Ru at 2.61 Å, 1 Au at 2.79 Å and 2 Sb at 2.88 and 2.95 Å", "Sb4": "1 Ru at 2.61 Å, 1 Au at 2.76 Å and 2 Sb at 2.89 and 2.96 Å"}, "lowest_mixture_of_other_formulas": [{"formula": "AuSb2", "space_group": "Pa-3", "share_of_atoms": 0.375, "formation_energy_eV_per_atom": -0.055, "structure_is_from": "the Materials Project"}, {"formula": "RuSb2", "space_group": "Pnnm", "share_of_atoms": 0.375, "formation_energy_eV_per_atom": -0.296, "structure_is_from": "the Materials Project"}, {"formula": "Sb", "share_of_atoms": 0.25}], "energy_above_that_mixture_meV_per_atom": 19}, "structure": {"cell": {"a": 13.314, "b": 9.42, "c": 9.447, "beta": 134.45}, "sites": [["Ru", "4e", 0.25, 0.25, 0], ["Au", "4f", 0.25, 0.25, 0.5], ["Sb", "4i", 0.1436, 0, 0.2948], ["Sb", "4i", 0.1695, 0, 0.0164], ["Sb", "8j", 0.0098, 0.3474, 0.8541], ["Sb", "8j", 0.1516, 0.1569, 0.6622]], "relaxed_in": "r²SCAN+rVV10", "before_relaxation": {"source": "a calculated one from the Alexandria database", "space_group": "C2/m", "cell": {"a": 13.471, "b": 9.522, "c": 9.561, "beta": 134.45}, "sites": [["Ru", "4e", 0.25, 0.25, 0], ["Au", "4f", 0.25, 0.25, 0.5], ["Sb", "4i", 0.1414, 0, 0.2928], ["Sb", "4i", 0.1707, 0, 0.0168], ["Sb", "8j", 0.0106, 0.3464, 0.8554], ["Sb", "8j", 0.1523, 0.1566, 0.6635]]}}, "notes_on_the_results": {"notes": ["The relaxed crystal is itself among the listed phases, one from Alexandria.", "No lower state came from starting with parallel or opposed spins."], "on_the_method": {"known_error": "On compounds with a large volume per atom in our tests, it missed measured formation enthalpies by 0.06 eV per atom and volumes by 1.7% on average. Its competing phases and elements may have used any of our builds. Put on one zero, their energies agreed within 0.13 meV per atom in nine of ten, but about one magnetic run in fifty ended in another state."}}, "run_times": {"relaxation_and_ground_state": ["The learned potential PET-MAD, first guess at the structure, which DFT may not use (16 atoms): 9 s on 4 vCPUs (Intel Xeon).", "r²SCAN+rVV10 single point, 6 runs (spin-polarised): from 12 s (16 atoms, 3×3×3 k-mesh) to 36 s (32 atoms, 48 k-points, light settings) on 16 vCPUs, summing to 2.8 min.", "r²SCAN+rVV10 single point, 2 runs (16 atoms): 3 s (72 k-points, spin-polarised, light settings) and 3 s (6×6×6 k-mesh) on one H100 GPU.", "r²SCAN+rVV10 single point, 4 runs (16 atoms, light settings): from 30 s (100 k-points) to 66 s (72 k-points) on 4 vCPUs (AMD EPYC), summing to 2.9 min.", "r²SCAN+rVV10 relaxation (16 atoms, 105 k-points, 6 steps): 22 s on 16 vCPUs (AMD EPYC).", "r²SCAN+rVV10 single point with band energies (16 atoms, 105 k-points, bands at 171 k-points): 41 s on 16 vCPUs (AMD EPYC).", "r²SCAN+rVV10 single point with density of states (16 atoms, 45 k-points, 360-point k-mesh for the density of states): 30 s on 16 vCPUs (Intel Xeon).", "r²SCAN+rVV10+SOC single point with density of states (16 atoms, 45 k-points, 360-point k-mesh for the density of states): 47 s on 16 vCPUs (AMD EPYC).", "Together these used 94 vCPU-minutes and 6 s of an H100."]}}